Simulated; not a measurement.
{"formula": "LaIr2GaSn", "space_group": "P4/nmm", "property": "Mössbauer parameters", "of": {"nucleus": "193Ir"}, "method": {"name": "r²SCAN", "program": "dft", "known_error": "These runs use's own PAW data, which differ from the ground state's."}, "notes": ["Spin–orbit coupling is left out, which can move the gradients at and beside Ir and Sn. In our tests it moved some heavy elements' by next to nothing, and Bi's in Bi₂Se₃ by over half."], "values": {"sites": {"Ir1": {"isomer_shift_mm_per_s": -0.77, "quadrupole_splitting_mm_per_s": 0.67, "Vzz_1e21_V_per_m2": 4.32, "asymmetry": 0, "Vzz_axis": "along c"}, "Ir2": {"isomer_shift_mm_per_s": 0.73, "quadrupole_splitting_mm_per_s": -1.58, "Vzz_1e21_V_per_m2": -10.2, "asymmetry": 0, "Vzz_axis": "along c (towards a neighbouring Sn)"}}, "mean_isomer_shift_mm_per_s": -0.02}, "structure": {"origin_choice": 2, "cell": {"a": 4.377, "c": 10.701}, "sites": [["La", "2c", 0.25, 0.25, 0.2597], ["Ir", "2a", 0.75, 0.25, 0], ["Ir", "2c", 0.25, 0.25, 0.6187], ["Ga", "2b", 0.75, 0.25, 0.5], ["Sn", "2c", 0.25, 0.25, 0.8647]], "relaxed_in": "r²SCAN", "starting_structure": "a guess, made by putting other elements into a known structure and scaling its cell"}, "ground_state": {"method": "r²SCAN", "program": "dft", "energy_above_hull_meV_per_atom": 44, "magnetic_order": "none"}, "notes_on_the_results": {"notes": ["The parameters are for atoms at rest. Velocities are for the γ ray of 73 keV. The splitting has the sign of eQVzz, for the ground level's tabulated quadrupole moment Q of +751 mb (Stone, IAEA, INDC(NDS)-0833, 2021). A site's number counts its element's sites in the structure's order.", "By Löwdin's projections in the DFT code, Ir1's d orbitals hold 8.16 electrons, and dxy + dx²−y² − (dxz + dyz)/2 − dz² is −0.14, with z along the axis of Vzz; Ir2's d orbitals hold 8.20 electrons, and dxy + dx²−y² − (dxz + dyz)/2 − dz² is 0.00, with z along the axis of Vzz. These counts move charge from anions to cations, so they compare only between sites with like neighbours, and to about 0.03 electron. A positive imbalance makes Vzz more positive, but uneven p orbitals, which aren't counted, often outweigh it.", "The isomer shift is against Ir metal, from the density at the nucleus by a straight line that is fitted to the measured shifts of 7 sites. So few sites make the known error itself unsure, and five of them are complex ions, which we calculated in salts of our own choice."]}, "run_times": {"this_property": ["r²SCAN single point with electric field gradients (10 atoms, 1,960 k-points): 2.0 min on 4 vCPUs (Intel Xeon).", "r²SCAN single point with electric field gradients on a coarser k-mesh as a check (10 atoms, 968 k-points): 35 s on 4 vCPUs (Intel Xeon).", "r²SCAN single point (10 atoms, 432 k-points): 33 s on 4 vCPUs (AMD EPYC).", "Together these used 12 vCPU-minutes."]}}